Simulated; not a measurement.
{"fragment": "AlF2", "formula": "AlF2", "face": "Ru(0001)", "about": "Part of a network of reactions for the thermal atomic layer deposition of Ru on itself. The slab was cut from the crystal at rev-vdW-DF2's lattice (a = 2.711, c = 4.276 Å), and is 6.4 Å thick, with its lowest 50% of atoms held. In rev-vdW-DF2's tests of this slab with Cl, CO and an adatom, a finer k-mesh than the energies' moved an energy of adsorption by up to 0.01 eV (0.5%), a wider cell (where the site was the same) by 0.01 eV (0.6%), and more held layers by 0.07 eV (3.3%), where the percentages are of those energies' mean size.", "method": "Plane-wave PAW DFT. rev-vdW-DF2 made the structures and vibrations, from starts that learned potentials proposed, and r²SCAN+rVV10, optB88-vdW and RPBE are single points on those structures. optB88-vdW is close kin to rev-vdW-DF2, so their agreement shows little, and RPBE has no dispersion, so it binds large fragments too weakly. A star marks what is adsorbed. Each fragment is alone in its cell on a clean face, where a film that grows is crowded and rough. Energies are electronic, with no zero-point energy unless they say so. The slab is Ru64, with its lowest 32 atoms held, in a cell of 1.02 nm² by 22.5 Å, with a dipole correction. Its k-mesh is 2×2 shifted for structures and 3×3 shifted for energies, which are extrapolated from a Gaussian smearing of 0.2 eV. Each energy had a search for lower electronic states. rev-vdW-DF2's also tested for a magnet, and the other methods have spin only where it found one. Free molecules and solids were relaxed in rev-vdW-DF2 too, in cells and meshes of their own, and each method has one cutoff for them and the slab. Atoms count as bonded within 1.22 times the sum of their covalent radii plus 0.1 Å, and hollows of different stacking aren't told apart. Wavenumbers are with the slab held still, so by the reduced mass the stretch of a bond to one of its atoms is too low, by up to about half where that atom is much the lighter.", "search": "The learned potential PET-MAD relaxed 112 starts, which were made by docking it at random sites. It then tried 64 changes to the lowest. Another learned potential relaxed 144 more starts. DFT relaxed 4 of the proposed structures.", "known_errors": ["Against 9 binding energies of H, O and small molecules on Ru, Rh and Ir, derived from measurements, the mean absolute error was 0.33 eV (29% of the mean size) in rev-vdW-DF2, 0.49 (43%) in r²SCAN+rVV10, 0.33 (29%) in optB88-vdW and 0.29 (25%) in RPBE. In rev-vdW-DF2, all of them were too strong. RPBE's error is mostly that of NH₃ and two alkanes, which it binds too weakly or not at all. In rev-vdW-DF2, 7 differences between them of over 0.2 eV (0.61 on average) were 25% off, and 100% had the right sign. So rev-vdW-DF2 missed our pass mark (0.2 eV and 25%, with differences under 50% off and 85% right in sign). Trends between faces are barely tested. No measured case had a halogen, a precursor or a large ligand, or was on Mo or a compound.", "In all 26 whole reactions that were checked against tabulated enthalpies (of metal halides, carbonyls and RuO₄), all four methods put the way from the gaseous precursor to the film too far uphill, by a mean 1.6 to 1.9 eV a molecule (47% to 57% of the mean size). Their spread doesn't show this error, and how it's shared among the steps is unknown.", "A random 75 early fragments were searched again, about three times as hard and from another seed. In rev-vdW-DF2 that found a state over 0.1 eV lower (3% of a mean formation energy) in 6 of them, by at most 0.8 eV. The larger ones among them had had about 50 to 65 starts on PET-MAD, where later ones have 112."], "formation_energy_eV": {"reaction": "Al(solid) + 2 HF(g) → AlF2* + H2(g)", "rev-vdW-DF2": -4.0, "r²SCAN+rVV10": -4.28, "optB88-vdW": -4.26, "RPBE": -3.38, "range": "0.90 eV, 23% of their mean size (0.28 eV without RPBE)", "signs": "agree"}, "in_rev-vdW-DF2": {"bonded": "Al to 3 Ru; F to 1 Ru", "bonds_to_the_slab_Å": {"Al1–Ru(s)": [2.59, 2.6, 2.84], "F3–Ru(s)": [2.32]}, "own_bonds_Å": {"Al1–F2": 1.66, "Al1–F3": 1.74}, "bader_charge_e": 0.42, "bader_charges_e": {"Al1": 2.13, "F2": -0.87, "F3": -0.84}, "work_function_eV": {"clean": 5.3, "with_it": 5.92}, "d_band_centre_of_the_bonded_atoms_when_clean_eV": -1.46, "largest_move_of_a_slab_atom_Å": 0.04, "wavenumbers_cm-1": "60 70 94 128 134 188 294 610 822", "poses_and_their_eV_above_it_on_the_structures_mesh": [["Al to 3 Ru; F to 1 Ru", 0.0], ["Al to 3 Ru; F to 1 Ru", 0.02]], "structure_Å": "Al1 0.00 0.00 2.14; F2 0.00 -0.79 3.60; F3 -0.02 1.73 2.34; Ru(s) -1.41 -0.50 0.01; Ru(s) 1.38 -0.50 0.01; Ru(s) -0.02 1.90 0.03"}, "run_times": ["a search for a fragment's poses with the learned potential PET-MAD (67 atoms): 295 s on 16 vCPUs (Intel Xeon).", "relaxations with a learned potential, and not DFT (67 atoms): 15 s on one shared H100.", "rev-vdW-DF2 relaxation of a slab, 5 runs (64 to 67 atoms): 29 to 178 s each on 16 vCPUs (AMD EPYC, Intel Xeon).", "rev-vdW-DF2 single point on a slab, with a search for lower electronic states, 3 runs (64 to 67 atoms): 16 to 322 s each on 16 vCPUs (AMD EPYC).", "r²SCAN+rVV10 single point on a slab, with a search for lower electronic states, 2 runs (64 to 67 atoms): 130 to 326 s each on 16 vCPUs (AMD EPYC, Intel Xeon).", "optB88-vdW single point on a slab, with a search for lower electronic states, 2 runs (64 to 67 atoms): 32 to 44 s each on 16 vCPUs (AMD EPYC).", "RPBE single point on a slab, with a search for lower electronic states, 2 runs (64 to 67 atoms): 24 to 76 s each on 16 vCPUs (AMD EPYC, Intel Xeon).", "rev-vdW-DF2 force constants of an adsorbate by finite differences in the DFT code (67 atoms): 749 s on 16 vCPUs (Intel Xeon)."]}